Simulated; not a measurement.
{"formula": "YbRh", "space_group": "Pm-3m", "property": "magnetic moments under pressure", "method": {"name": "r²SCAN, from cells of slightly less and more volume with the shape and atoms relaxed, at 0 K", "program": "dft", "known_error": "In our tests of r²SCAN on three strongly magnetic metals, the net moment's fall with pressure was within 12% of the measured one in two of them, but three times too small in YFe₂, and in 29 crystals whose d ln m/d ln V was 1 or more, another meta-GGA found no magnetic order in half, and typically differed by a factor of two in the rest."}, "notes": ["The values leave out spin–orbit coupling.", "The remaining notes are on the crystal's structure and ground state.", "r²SCAN binds trivalent Yb too weakly, by about 0.6 eV for each Yb atom beyond its usual error, and divalent YbCl₂ by 0.4, in our tests against measurement. It also puts Yb's filled 4f levels too high, which narrows the gap of a compound of divalent Yb or closes it.", "r²SCAN can give a metal moments that are too large, or that the real one lacks, and can choose the wrong order."], "values": {"log_moment_slope_with_log_volume": -0.2, "hydrostatic_bulk_modulus_GPa": 108}, "structure": {"cell": {"a": 3.361}, "sites": [["Yb", "1a", 0, 0, 0], ["Rh", "1b", 0.5, 0.5, 0.5]], "relaxed_in": "r²SCAN", "starting_structure": "a calculated one from the Materials Project"}, "ground_state": {"method": "r²SCAN", "program": "dft", "energy_above_hull_meV_per_atom": 0, "magnetic_order": "ferromagnetic"}, "notes_on_the_results": {"notes": ["With 2% less and more volume (steps of 0.02 in ln V), and the shape and atoms relaxed, in the same magnetic order, the pressure changes by +2.27 and −2.07 GPa, which is a bulk modulus of 108 GPa.", "The integral of the spin density's size, which is 0.31 μB per atom, changes by +0.28% when squeezed and by −0.52% when stretched, so d ln m/d ln V is −0.20. The net moment changes by +0.002 and −0.003 μB per formula unit."]}, "run_times": {"this_property": ["r²SCAN relaxation in a fixed cell, 3 runs (2 atoms, 5,488 k-points, spin-polarised, 1 step): 45 to 46 s each on 4 vCPUs (AMD EPYC), summing to 2.3 min."]}}